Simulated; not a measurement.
{"reaction": "[In(SO₄)(H₂O)₅]⁺ + SO₄²⁻ ⇌ [In(SO₄)₂(H₂O)₄]⁻ + H₂O", "what": "Binding of SO₄²⁻, to give In(III) with 2 × sulfate, at a net charge of −1", "ligand": {"name": "sulfate", "as_a_neutral_molecule": "H₂SO₄", "SMILES_without_its_movable_protons,_and_with_its_donors_numbered": "[O-:1]S([O-:2])(=[O:3])=[O:4]"}, "about": "An equilibrium in water at 25 °C and infinite dilution, of the sort that decides what wet etches, cleans and polishes dissolve and keep in solution. A complex here has one central atom, and is given in its lowest form found, with whatever number of bound waters that has. Ions and ligands are crossed to fill series, so many of these species would really precipitate, polymerise or react further, or form too slowly to be seen, and none of that is considered.", "series": ["Binding of SO₄²⁻, to give M(III) with 2 × sulfate, at a net charge of −1", "Binding of L, with a charge of −2, to give In(III) with 2 × L, at a net charge of −1", "Binding of SO₄²⁻, to give In(III) with n × sulfate, at a net charge of +3 − 2n"], "method": {"solvent": "There are two models of the water, both inside a continuum. The fuller one gives each solute 12 explicit outer waters, beyond any that are bound to its centre. The other has no outer waters. The continuum has no hydrogen bonds, and hydrates small or highly charged ions too weakly, so without outer waters a reaction that neutralises charge is often too favourable by many powers of ten.", "structures": "The learned potential OrbMol-v2, with a cheap continuum and corrections from DFT, searched the number of bound waters, the donors, the protons' places, the shape and the conformation. The lowest forms were then relaxed in B3LYP-D4 by PySCF, in C-PCM water with SMD's radii, with def2-SVP on H to F, def2-TZVP on heavier atoms (less the main groups' f functions), and diffuse functions on N, chalcogens and halogens. They were ranked by their free energy in ωB97M-V, the main method, less 8 kJ/mol for each bound water, which is our estimate of its gain from outer waters. The lowest was given outer waters, as were any close second and any likely form with one or two more bound waters, which may last only among outer ones. The lowest of those was then taken, by that method and the potential's vibrations, or by DFT's own where those were in doubt. It's used in every method. The model with no outer waters uses the form from which that cluster was begun, which needn't be its own lowest. Except under its clusters, a species is described below as it is with no outer waters.", "outer_waters": "The learned potential searched about 250 arrangements of the outer waters on that form, and B3LYP-D4 relaxed the whole of the likeliest cluster in which the solute keeps its protons and ligands. Its vibrations are from one-sided differences of DFT's forces, less the potential's estimate of their anharmonic error. A solute X has the chemical potential of X(H₂O)₁₂, less that of (H₂O)₁₂ at a twelfth of the liquid's concentration. One minimum so stands for the liquid's many arrangements. Bound waters may come off as it relaxes, which leaves more than 12 outer ones, and those further ones are subtracted at water's own chemical potential. The solute's conformation isn't searched again among the waters, so it may keep an inner hydrogen bond that they would really open. A free ligand, or an ion with only water's ligands, usually has the mean of two or three independent searches. Any CCSD(T) value with outer waters is ωB97M-V's, plus what CCSD(T) changes in the reaction without them, in which each proton is for this counted as H₃O⁺ less H₂O. There is none if a species has another form among the waters.", "free_energies": "All methods share the terms for nuclear motion: a rigid rotor with B3LYP-D4's unscaled harmonic vibrations, from differences of its forces, with Grimme's free-rotor entropy for modes under about 100 cm⁻¹. Small imaginary wavenumbers, which waters' nearly free turns often give, count as real. The terms include the spin's multiplicity and the symmetry number, which for a complex and its clusters is that of its donors on the nearest ideal polyhedron, halved if it's chiral and its ligand isn't. A linear complex has the whole molecule's, if that is larger. Other forms, conformers and orbital degeneracy aren't counted. Solutes are at 1 mol/L, and water is the pure liquid.", "energies": "Final energies are single points by PySCF, in the def2-TZVPD basis with density fitting, in SMD's continuum of water at 25 °C, with SMD18's radii for Br and I and at least 2 Å for each metal. Elements past Kr have def2's scalar-relativistic core potentials, and there is no other relativity, no spin–orbit coupling and no counterpoise correction. The second continuum is C-PCM, with 1.2 times the van der Waals radii (1.32 Å for H, and at least 2.4 Å for metals) and no surface tensions. The values in a vacuum are on the same structures. There most ions with two or more negative charges don't bind their last electrons, which only the basis holds in.", "water": "With outer waters, a water molecule's chemical potential is the step from (H₂O)₁₂ to (H₂O)₁₃, by the means of about 16 searches of each. Without them, it's that of one molecule in the continuum, at 55.34 mol/L.", "properties": "Charges, spins and Wiberg's bond orders are of ωB97M-V's orbitals in SMD, in intrinsic atomic orbitals that are built on the free atoms' Hartree–Fock orbitals. The frontier levels are that calculation's too, where the lowest empty one is often a diffuse state, and the dipole is about the centre of mass.", "tests": "Of 464 species that were searched again with twice the starts, 13 came out over 14 kJ/mol lower with outer waters, which is 2.5 powers of ten in a constant, and 13 as much higher. The largest fall was 25 kJ/mol. Of 925 searches of outer waters on ions that had several, 1 ended over 25 kJ/mol above their middle one, or the lower of two. Such a stray is left out, but wouldn't be noticed in a complex with a ligand, which nearly always has only one. In 189 reactions with no outer waters, ωB97M-V/def2-QZVPPD was 2.9 kJ/mol from the main method on average (4.2% of their free energies' mean size). In 189 reactions with no outer waters, ωB97M-V by Psi4 was 0.9 kJ/mol from the main method on average (1.3% of their free energies' mean size).", "runs": "The runs below include those on rival forms, whose warnings needn't apply to the forms that are used."}, "results": [{"model": "with 12 outer waters", "equation": "[In(SO₄)(H₂O)₅]⁺ + SO₄²⁻ ⇌ [In(SO₄)₂(H₂O)₄]⁻ + H₂O", "known_error": "Against 553 binding constants that were measured, or follow from measured constants, ωB97M-V's values with 12 outer waters were 2.5 powers of ten off on average (50% of their mean size), with a mean error of +1.8. The other methods' average misses were: PBE0-D3(BJ) 3.3, r²SCAN-D4 2.9, CCSD(T) 2.5 (on 131). Between like-charged cases that differ only in the ion or the ligand, the 2741 changes were off by 67% of their measured mean size, and 92% of the 1754 of a power of ten or more had the right sign. Within one oxidation state, the 2708 changes were off by 67% of their measured mean size, and 92% of the 1736 of a power of ten or more had the right sign. The check of ωB97M-V, whose marks were 2 powers of ten, 50% and 85%, was missed. For the 270 with a ligand that we class, like this one, as binding by one donor, the mean error was +0.3, with a standard deviation of 1.9. For the 7 with this case's charges, the mean error was +0.3, with a standard deviation of 2.8. For the 17 with this ion, the mean error was +0.4, with a standard deviation of 2.4. For the 24 with this ligand, the mean error was +0.9, with a standard deviation of 1.7.", "scatter": "Independent searches of one solute's outer waters scatter by about 6 kJ/mol, which here is a standard deviation of about 1.5 in the value.", "log₁₀ K of binding": {"ωB97M-V": 0.5, "PBE0-D3(BJ)": 1.6, "r²SCAN-D4": -0.1}, "agreement": "The 3 methods differ in sign, and span 1.7. They share the structures and the model of the water, whose errors aren't in that spread."}, {"model": "with no outer waters", "equation": "[In(SO₄)(H₂O)₅]⁺ + SO₄²⁻ ⇌ [In(SO₄)₂(H₂O)₄]⁻ + H₂O", "known_error": "Against 553 binding constants that were measured, or follow from measured constants, ωB97M-V's values with no outer waters were 9.3 powers of ten off on average (185% of their mean size), with a mean error of +9.3. The other methods' average misses were: PBE0-D3(BJ) 10.0, r²SCAN-D4 10.1, LC-ωPBE-D3(BJ) 10.4, CCSD(T) 9.1 (on 188). Between like-charged cases that differ only in the ion or the ligand, the 2741 changes were off by 121% of their measured mean size, and 93% of the 1754 of a power of ten or more had the right sign. Within one oxidation state, the 2708 changes were off by 120% of their measured mean size, and 93% of the 1736 of a power of ten or more had the right sign. The check of ωB97M-V, whose marks were 2 powers of ten, 50% and 85%, was missed. For the 270 with a ligand that we class, like this one, as binding by one donor, the mean error was +6.9, with a standard deviation of 5.1. For the 7 with this case's charges, the mean error was +9.1, with a standard deviation of 3.3. For the 17 with this ion, the mean error was +11.2, with a standard deviation of 5.1. For the 24 with this ligand, the mean error was +8.6, with a standard deviation of 3.5.", "log₁₀ K of binding": {"ωB97M-V": 12.7, "PBE0-D3(BJ)": 13.8, "r²SCAN-D4": 14.4, "LC-ωPBE-D3(BJ)": 12.8}, "agreement": "The 4 methods agree in sign, and span 1.7, or 13% of ωB97M-V's value. They share the structures and the model of the water, whose errors aren't in that spread.", "in_another_continuum": {"ωB97M-V in C-PCM": 22.6}}], "free_energy's_parts_kJ_per_mol": {"ωB97M-V energy in a vacuum": -1237.7, "ωB97M-V SMD solvation": 1143.0, "B3LYP-D4 nuclear motion, with spin and symmetry": 22.2, "total with no outer waters": -72.6, "ωB97M-V change to the model with outer waters": 69.8, "total with 12 outer waters": -2.8}, "species": [{"species": "[In(SO₄)(H₂O)₅]⁺", "spin": "singlet", "coordination_number": 6, "shape": "octahedral", "opposite_each_other": ["H₂O and H₂O", "H₂O and H₂O", "H₂O and sulfuryl O of SO₄"], "bonds_to_the_centre": [{"donor": "sulfuryl O of SO₄", "B3LYP-D4_lengths_Å": [2.134], "ωB97M-V_bond_orders": [0.43]}, {"donor": "H₂O", "B3LYP-D4_lengths_Å": [2.201, 2.204, 2.207, 2.209, 2.214], "ωB97M-V_bond_orders": [0.32, 0.33, 0.31, 0.31, 0.32]}], "ωB97M-V_charges_e": {"In": 1.69, "SO₄": -1.5, "H₂O, on average": 0.16}, "most_positive_proton": {"on": "O", "ωB97M-V_charge_e": 0.449, "B3LYP-D4_bond_length_Å": 0.974}, "ωB97M-V_levels_eV": {"highest filled": -10.238, "lowest empty": -0.027}, "ωB97M-V_dipole_D": 31.55, "ωB97M-V_SMD_solvation_energy_kJ_per_mol": -640.6, "B3LYP-D4_zero_point_energy_kJ_per_mol": 372.9, "symmetry_number": 4, "searched": {"relaxations by the learned potential": 660, "constitutions ranked by DFT": 59, "forms that DFT began to relax": 12}, "forms_compared_with_outer_waters": {"about": "Each is from its own search, and as DFT left it. Their free energies are by ωB97M-V and the learned potential's vibrations, and are unsure by about 10 kJ/mol. ", "forms": [{"form": "[In(SO₄)(H₂O)₅]⁺", "spin": "singlet", "shape": "octahedral", "donors": {"sulfuryl O of SO₄": 1, "H₂O": 5}, "free_energy_kJ_per_mol": 0}, {"form": "[In(SO₄)(H₂O)₆]⁺", "spin": "singlet", "shape": "pentagonal bipyramidal", "donors": {"sulfuryl O of SO₄": 1, "H₂O": 6}, "free_energy_kJ_per_mol": 40}]}, "its_clusters_with_outer_waters": [{"hydrogen_bonds_given_to_the_outer_waters": 8, "hydrogen_bonds_taken_from_them": 4, "ωB97M-V_charge_on_them_e": 0.55, "B3LYP-D4_bonds_to_the_centre_Å": {"sulfuryl O of SO₄": [2.162], "H₂O": [2.168, 2.179, 2.18, 2.22, 2.22]}, "ωB97M-V_chemical_potential_less_that_with_no_outer_waters_kJ_per_mol": -58.1}]}, {"species": "SO₄²⁻", "spin": "singlet", "ωB97M-V_most_negative_donor's_charge_e": -1.14, "ωB97M-V_levels_eV": {"highest filled": -9.054, "lowest empty": 1.174}, "ωB97M-V_dipole_D": 0.01, "ωB97M-V_SMD_solvation_energy_kJ_per_mol": -984.4, "B3LYP-D4_zero_point_energy_kJ_per_mol": 39.5, "symmetry_number": 12, "searched": {"relaxations by the learned potential": 176, "constitutions ranked by DFT": 1, "forms that DFT began to relax": 1}, "its_clusters_with_outer_waters": [{"hydrogen_bonds_given_to_the_outer_waters": 0, "hydrogen_bonds_taken_from_them": 10, "ωB97M-V_charge_on_them_e": -0.57, "ωB97M-V_chemical_potential_less_that_with_no_outer_waters_kJ_per_mol": -30.4}, {"hydrogen_bonds_given_to_the_outer_waters": 0, "hydrogen_bonds_taken_from_them": 9, "ωB97M-V_charge_on_them_e": -0.55, "ωB97M-V_chemical_potential_less_that_with_no_outer_waters_kJ_per_mol": -24.2}, {"hydrogen_bonds_given_to_the_outer_waters": 0, "hydrogen_bonds_taken_from_them": 10, "ωB97M-V_charge_on_them_e": -0.57, "ωB97M-V_chemical_potential_less_that_with_no_outer_waters_kJ_per_mol": -30.1}]}, {"species": "[In(SO₄)₂(H₂O)₄]⁻", "spin": "singlet", "coordination_number": 6, "shape": "octahedral", "opposite_each_other": ["H₂O and H₂O", "H₂O and sulfuryl O of SO₄", "H₂O and sulfuryl O of SO₄"], "bonds_to_the_centre": [{"donor": "sulfuryl O of SO₄", "B3LYP-D4_lengths_Å": [2.143, 2.143], "ωB97M-V_bond_orders": [0.42, 0.42]}, {"donor": "H₂O", "B3LYP-D4_lengths_Å": [2.219, 2.219, 2.22, 2.224], "ωB97M-V_bond_orders": [0.31, 0.31, 0.31, 0.31]}], "ωB97M-V_charges_e": {"In": 1.6, "SO₄, on average": -1.51, "H₂O, on average": 0.11}, "most_positive_proton": {"on": "O", "ωB97M-V_charge_e": 0.435, "B3LYP-D4_bond_length_Å": 0.972}, "ωB97M-V_levels_eV": {"highest filled": -10.137, "lowest empty": 0.233}, "ωB97M-V_dipole_D": 22.13, "ωB97M-V_SMD_solvation_energy_kJ_per_mol": -451.1, "B3LYP-D4_zero_point_energy_kJ_per_mol": 355.4, "symmetry_number": 2, "searched": {"relaxations by the learned potential": 924, "constitutions ranked by DFT": 82, "forms that DFT began to relax": 6}, "B3LYP-D4_harmonic_wavenumbers_cm⁻¹": "37 39 48 76 82 105 120 127 128 136 160 200 204 208 217 255 262 321 343 354 371 387 404 408 416 447 448 457 458 573 574 597 598 614 616 636 644 651 680 881 909 927 933 962 969 986 990 1070 1071 1170 1171 1579 1585 1585 1589 3116 3122 3152 3158 3771 3772 3773 3774", "B3LYP-D4_atoms_Å": "In 0.000 0.000 0.000; O 1.849 -0.137 -1.074; S 1.978 -0.039 -2.604; O 1.464 1.295 -3.000; O 1.127 -1.109 -3.182; O 3.384 -0.211 -2.945; O 0.748 1.192 1.617; S 0.368 1.000 3.095; O 0.770 -0.376 3.474; O 1.071 2.013 3.870; O -1.107 1.147 3.188; O -2.018 0.207 0.897; O 0.511 -1.770 1.239; O -0.889 -1.376 -1.497; O -0.432 1.808 -1.222; H -1.871 0.552 1.828; H -2.503 -0.632 0.982; H -0.179 -2.453 1.262; H 0.623 -1.435 2.177; H -0.244 -1.388 -2.265; H -1.742 -1.072 -1.852; H 0.203 1.780 -1.996; H -1.329 1.832 -1.594", "forms_compared_with_outer_waters": {"about": "Each is from its own search, and as DFT left it. Their free energies are by ωB97M-V and the learned potential's vibrations, and are unsure by about 10 kJ/mol. ", "forms": [{"form": "[In(SO₄)₂(H₂O)₄]⁻", "spin": "singlet", "shape": "octahedral", "donors": {"sulfuryl O of SO₄": 2, "H₂O": 4}, "free_energy_kJ_per_mol": 0}, {"form": "[In(SO₄)₂(H₂O)₅]⁻", "spin": "singlet", "shape": "pentagonal bipyramidal", "donors": {"sulfuryl O of SO₄": 2, "H₂O": 5}, "free_energy_kJ_per_mol": 21}]}, "its_clusters_with_outer_waters": [{"hydrogen_bonds_given_to_the_outer_waters": 4, "hydrogen_bonds_taken_from_them": 9, "ωB97M-V_charge_on_them_e": -0.05, "B3LYP-D4_bonds_to_the_centre_Å": {"sulfuryl O of SO₄": [2.161, 2.165], "H₂O": [2.182, 2.191, 2.215, 2.24]}, "ωB97M-V_chemical_potential_less_that_with_no_outer_waters_kJ_per_mol": -25.6}], "the_first_cluster's_B3LYP-D4_atoms_Å": "In 0.000 0.000 0.000; O 1.907 0.271 -0.989; S 2.100 0.589 -2.476; O 1.380 1.851 -2.749; O 1.464 -0.531 -3.231; O 3.526 0.677 -2.737; O 0.475 1.511 1.470; S 0.232 1.377 2.975; O 1.005 0.209 3.454; O 0.671 2.620 3.605; O -1.216 1.131 3.171; O -1.993 -0.212 0.885; O 0.935 -1.486 1.296; O -0.458 -1.607 -1.493; O -0.940 1.460 -1.374; H -1.969 0.323 1.715; H -2.195 -1.156 1.199; H 0.477 -2.373 1.210; H 0.941 -1.182 2.231; H 0.234 -1.508 -2.187; H -1.297 -1.339 -1.957; H -0.243 1.786 -1.995; H -1.596 0.966 -1.936; O 3.735 -0.103 3.069; H 4.000 -0.795 3.694; H 2.775 0.031 3.234; O -2.364 -0.290 -2.848; H -3.310 -0.386 -3.033; H -1.892 -0.254 -3.723; O 3.715 -3.384 -0.567; H 3.828 -2.494 -0.154; H 3.376 -3.209 -1.476; O 1.971 -5.199 0.412; H 2.272 -5.492 1.286; H 2.639 -4.522 0.116; O -0.265 -3.707 0.567; H -0.375 -3.309 -0.317; H 0.511 -4.327 0.501; O -2.455 -2.579 1.884; H -1.703 -3.122 1.568; H -2.222 -2.290 2.799; O -0.948 4.895 3.352; H -1.827 4.627 3.657; H -0.399 4.087 3.447; O 2.734 -3.002 -3.147; H 2.281 -2.131 -3.214; H 2.035 -3.656 -3.302; O -0.679 -0.125 -4.939; H -0.681 -0.852 -5.580; H 0.130 -0.264 -4.396; O 1.531 3.547 -0.268; H 1.193 2.907 0.388; H 1.523 3.054 -1.109; O -1.823 -1.392 4.287; H -2.582 -1.293 4.882; H -1.629 -0.482 3.969; O 4.078 -0.817 0.402; H 3.946 -0.604 1.355; H 3.333 -0.381 -0.059"}], "run_times": ["a search by a learned potential (OrbMol-v2, with a cheap continuum), with single points by B3LYP-D4 in C-PCM water in PySCF, 2 runs (23 to 24 atoms): 314 to 367 s each on 16 vCPUs (Intel Xeon).", "relaxation of the likeliest forms by B3LYP-D4 in C-PCM water, in PySCF, 3 runs (21 to 24 atoms): 185 to 1,004 s each on 8 vCPUs (AMD EPYC, Intel Xeon).", "a search by a learned potential (OrbMol-v2, with a cheap continuum), with single points and forces by B3LYP-D4 in C-PCM water in PySCF, 4 runs (21 to 26 atoms): 320 to 1,221 s each on 16 vCPUs (AMD EPYC, Intel Xeon).", "a search by a learned potential (OrbMol-v2, with a cheap continuum), with single points by B3LYP-D4 in C-PCM water in PySCF, 2 runs (3 to 5 atoms): 18 to 42 s each on 8 vCPUs (AMD EPYC).", "relaxation of the likeliest forms by B3LYP-D4 in C-PCM water, in PySCF, 2 runs (3 to 5 atoms): 17 to 28 s each on 4 vCPUs (AMD EPYC).", "vibrations by B3LYP-D4 in C-PCM water, in PySCF, 2 runs (3 to 5 atoms): 5 to 33 s each on 4 vCPUs (AMD EPYC).", "def2-TZVPD single points in PySCF, in four functionals in SMD water, and in ωB97M-V also in C-PCM and a vacuum, 6 runs (3 to 24 atoms): 11 to 1,178 s each on 4 vCPUs (AMD EPYC).", "vibrations by B3LYP-D4 in C-PCM water, in PySCF, 2 runs (21 to 23 atoms): 522 to 1,230 s each on 16 vCPUs (AMD EPYC).", "a search for forms with more bound waters by a learned potential (OrbMol-v2, with a cheap continuum), with single points by B3LYP-D4 in C-PCM water in PySCF, 2 runs (24 to 26 atoms): 103 to 122 s each on 8 vCPUs (AMD EPYC).", "a search of outer waters by a learned potential (OrbMol-v2, with a cheap continuum), 7 runs (41 to 62 atoms): 677 to 1,560 s each on 32 vCPUs (AMD EPYC, Intel Xeon).", "relaxation with outer waters by B3LYP-D4 in C-PCM water, in PySCF, 4 runs (41 to 57 atoms): 546 to 1,041 s each on 16 vCPUs (AMD EPYC, Intel Xeon).", "def2-TZVPD single points in PySCF, in three functionals in SMD water, 4 runs (57 to 62 atoms): 803 to 1,431 s each on 32 vCPUs (AMD EPYC, Intel Xeon).", "relaxation with outer waters by B3LYP-D4 in C-PCM water, in PySCF, 3 runs (59 to 62 atoms): 1,617 to 2,186 s each on 32 vCPUs (AMD EPYC).", "vibrations with outer waters by B3LYP-D4 in C-PCM water, in PySCF, 10 runs (41 to 59 atoms): 1,433 to 3,537 s each on 32 vCPUs (AMD EPYC, Intel Xeon).", "def2-TZVPD single points in PySCF, in three functionals in SMD water, 3 runs (41 atoms): 486 to 652 s each on 16 vCPUs (AMD EPYC).", "relaxation of the likeliest forms by B3LYP-D4 in C-PCM water, in PySCF, 3 runs (23 to 26 atoms): 184 to 489 s each on 16 vCPUs (AMD EPYC, Intel Xeon).", "def2-TZVPD single points in PySCF, in four functionals in SMD water, and in ωB97M-V also in C-PCM and a vacuum, 2 runs (23 to 26 atoms): 448 to 594 s each on 8 vCPUs (AMD EPYC)."]}